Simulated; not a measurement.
{"formula": "Zn2V2O7", "space_group": "C2/m", "property": "point defect", "of": {"defect": "O vacancy", "site": ["O", "2c", 0, 0, 0.5]}, "method": {"name": "r²SCAN supercell at one k-point, searched from several starting structures in PBEsol, corrected for its size, and set against HSE06's band edges", "program": "VASP 6.6.1, with our DFT code for the band edges and the permittivity, and pydefect 0.10.1 for the correction", "known_error": "Seven anion vacancies' levels were 0.6 eV from measured ones on average; formation energies were 0.5 eV off for Schottky and Frenkel pairs, nearly all in halides, and a like calculation of neutral oxygen vacancies was 0.8 eV off."}, "notes": ["In such a compound of V, HSE06's gap may be too wide as well as too narrow, and the levels' depths err with it. The edges' error also passes into the formation energies of charged states, and of those with a shallow or localised carrier.", "The remaining notes are on the crystal's structure and ground state.", "In our tests on thirteen oxides of pentavalent V, the gap in r²SCAN was from 13% narrower than the measured one to 30% wider, and more often wider."], "caution": "Some of these results are doubtful; see the notes after them.", "structure": {"cell": {"a": 6.576, "b": 8.436, "c": 4.98, "beta": 105.38}, "sites": [["Zn", "4g", 0, 0.3145, 0], ["V", "4i", 0.2353, 0, 0.4005], ["O", "2c", 0, 0, 0.5], ["O", "4i", 0.4223, 0, 0.7234], ["O", "8j", 0.2224, 0.1672, 0.2091]], "relaxed_in": "r²SCAN", "starting_structure": "a calculated one from the Materials Project"}, "values": {"host_band_gap_eV": 3.58, "stable_charges": [2, 1, 0], "further_charges_may_be_stable": true, "transition_levels": [{"charges": "+2/+1", "above_valence_band_eV": 3.36, "below_conduction_band_eV": 0.22, "kind": "electron localised at the defect"}, {"charges": "+1/0", "above_valence_band_eV": null, "below_conduction_band_eV": null}], "formation_energy_with_fermi_level_at_valence_band_top_eV": {"+2": -4.56, "+1": -1.2, "0": null}, "formation_energy_with_fermi_level_in_mid_gap_eV": -0.98, "growth_for_these_energies": {"favours_the_defect": "most", "chemical_potentials_from_elements_at_0_K_eV": {"O": -1.54}, "in_equilibrium_with": ["solid Zn₃V₂O₈ from the Materials Project", "solid ZnV₃O₈ from the Materials Project"]}, "opposite_growth": {"chemical_potentials_from_elements_at_0_K_eV": {"O": -1.1}, "in_equilibrium_with": ["O₂ gas at 1000 K and 1 bar"], "adds_to_formation_energy_eV": 0.44}, "unpaired_electrons": {"+2": 0, "+1": 1}, "capture_of_a_carrier": {"charge_before": 1, "captures": "hole", "zero_phonon_line_eV": 3.36, "relaxation_energy_eV": 1.27, "mean_phonon_energy_meV": 60, "huang_rhys_factor": 21.2, "classical_barrier_to_nonradiative_capture_eV": 0.87, "emission_peak_if_radiative_eV": 2.1, "emission_width_at_300_K_eV": 0.72}}, "ground_state": {"method": "r²SCAN", "program": "our DFT code", "energy_above_hull_meV_per_atom": 23, "magnetic_order": "none"}, "notes_on_the_results": {"notes": ["The perfect crystal gains by a distortion that a defect or a carrier set off in another calculation, so it is probably unstable at 0 K, and these numbers are for the undistorted form.", "Charges from +2 to 0 were calculated, in a supercell of 66 atoms whose images lie 9.8 Å apart. There, at one mean-value k-point, away from Γ, VASP relaxed eight defect structures with PBEsol, and then, with r²SCAN, the best at each charge that the defect held. A relaxation stops, often at its first step in the second functional, once it is predicted to gain under 4 meV more in the first or 8 meV in the second, and that gain is counted. One that runs out of steps may have up to 50 meV left. The size correction (after Kumagai and Oba) uses a static permittivity of 25 to 74 by axis. Of two sites it is on the one that is lowest at a charge of +2, by 0.42 eV in PBEsol. Its other charges were started only there, and on another site its levels may differ.", "Aligned by the mean electrostatic potential, HSE06's valence-band top lies 0.75 eV below r²SCAN's, and its conduction-band bottom 0.48 eV above r²SCAN's, whose gap is 2.35 eV with the supercell's settings. Unless it is said below, a deep level stays put while those edges move, so its depth changes by that edge's shift.", "At the level (+2/+1) the electron is localised on a single V (one with 4 O neighbours). Its energy is taken from the orbital that it fills, in the distorted cell with that orbital empty, since r²SCAN would spread it out, and moves with the conduction-band bottom from r²SCAN to HSE06. The level (+1/0) isn't given: a further electron may well be held like the one before it, but this method can't show how deeply. It isn't known whether the defect can turn negative.", "At a charge of +2, its 2 nearest V (at first 1.75 Å away) move about 0.4 Å outwards. At a charge of +1 the defect has the localised electron. 80% of its orbital is on one V, with 6% on one O nearby. The V's 4 bonds to O, of 1.66 to 1.89 Å, lengthen by between 0.02 and 0.15 Å. The V moves 0.19 Å relative to those neighbours.", "At a charge of 0 it or the atoms near it can rearrange, but the best such structure that was found misses being stable by 0.07 eV where it comes nearest: its 2 nearest V (at first 1.75 Å away) move about 0.45 Å inwards.", "These energies put the crystal 3 meV per atom above its competing phases of other formulas, which is within the functional's error, so it is taken as level with them, which narrows the chemical potentials' range or fixes them.", "At a charge of +1 the defect can capture a hole from the valence-band top, which frees 3.36 eV. The atoms then move, by 3.8 amu^½ Å in mass-weighted distance, and give 1.27 eV to phonons, so the emission peaks at 2.10 eV. Of that relaxation, 0.40 eV is the correction for the cell's size, mostly for the ions' polarisation beyond it. The motion and its forces are only those within the cell. By the forces that set off that motion, the phonons' mean energy is 60 meV, and so the Huang–Rhys factor is 21. That makes the band 0.65 eV wide at half its height in the cold, and 0.72 eV at 300 K. The two states' parabolas cross 0.87 eV up, which is the classical barrier to capture without light. Any error in HSE06's gap passes into these energies. Stiff modes rule the phonons' mean energy, so the Huang–Rhys factor is a lower bound. In our tests in GaN, this method's emission peaks were 0.15 to 0.9 eV too low.", "It didn't settle on every site, so a lower one may have been missed.", "These further numbers aren't settled. By r²SCAN's own states, at +2 and 0, without the trapped one, (+2/0) lies 0.08 eV below the conduction-band bottom.", "Whether the perfect crystal traps an electron as deeply isn't known.", "These numbers aren't settled, and are only for information. With the Fermi level at the valence-band top, the formation energy came out at 2.37 eV or less at a charge of 0. A bound isn't a run's energy, but that of the next charge with a weakly bound carrier added.", "O₂ is taken as no richer than at 1000 K and 1 bar, and all else is at 0 K. With the Fermi level less than 2.28 eV above the valence-band top its energy is below zero, so it would form until it had pushed the Fermi level back.", "The remaining notes are on the crystal's structure and ground state.", "The crystal lies 23 meV per atom above another structure of this formula, one from the Materials Project in space group C2/c."]}, "run_times": {"this_property": ["Our DFT code, r²SCAN single point (11 atoms, 80 k-points): 4 s on 4 vCPUs (AMD EPYC).", "Our DFT code, HSE06 single point with band energies (11 atoms, 80 k-points, bands at 3 k-points): 50 s on 16 vCPUs (AMD EPYC).", "Our DFT code, r²SCAN single point with band energies (11 atoms, 144 k-points, bands at 4 k-points): 6 s on 4 vCPUs (AMD EPYC).", "Our DFT code, r²SCAN DFPT Γ-point phonons, permittivity and Born charges with their ground state (11 atoms, 128 k-points, further k-points of its own for the field's response): 24 s on 16 vCPUs (Intel Xeon).", "Our DFT code, r²SCAN DFPT Γ-point phonons with their ground state (11 atoms, 504 k-points): 72 s on 16 vCPUs (AMD EPYC).", "pydefect, finite-size charge corrections, 10 runs: 2 to 5 s each on 4 vCPUs, summing to 24 s.", "Its runs, timed or not, include those on the perfect crystal, and any on an element, but not those behind its hull of competing phases."]}}